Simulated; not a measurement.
{"formula": "Na2LiCdF6", "space_group": "P2_1/c", "property": "orbital make-up of the electronic states", "method": {"name": "r²SCAN, with Löwdin's projections of the states", "program": "our DFT code", "known_error": "In our tests on 61 crystals, our DFT code and VASP agreed within 0.05 eV on a centre and 1 point on a share nine times in ten, but another choice of orbitals often changes a share by 10 to 60% of itself, and typically moves a centre by 0.1 eV, or by 0.3 for an early metal's d and 0.7 for a metal's p."}, "notes": ["Our DFT code projects the states on free atoms' orbitals, made orthogonal by Löwdin's method, and our own script averages over energy, so counts and shares are approximate.", "A shell's centre is the mean energy of the middle 80% of its filled states, over all its element's atoms, and its marks are the means around their 10% and 90% points. Its count includes its share of the bonds, so a formally empty shell has one too.", "What a shell has below the lowest energy that is counted, as in the 2s bands of N, O and F, is left out, so its count can be short.", "In our tests against measurement (in arXiv:1505.05245 and arXiv:2007.11150), r²SCAN put the d states of Zn and Cd 1.6 to 3.2 eV too high.", "Energies are from the valence-band top, and states are counted down to −12 eV, or −17 for Cd 4d. A shell may have gaps between its marks, so its centre is a mean and needn't be a level. Weight in a distant band can pull a mark far out, and the centre too.", "The shares of the highest filled and the lowest empty state are means over any states that are degenerate with them. Those within 0.3 eV can differ, since a flatter band nearby can outweigh that state.", "The rest of the states lies in shells that aren't named, such as most elements' outer s, or in no orbital, as between the atoms. Most metals' empty p shells aren't projected on, so their neighbours' counts and shares take in part of that weight.", "The remaining notes are on the crystal's structure and ground state.", "By the formula's charges, its anions' p bands have holes, which r²SCAN tends to spread too far. A real crystal would probably trap those, on single anions or between two, and so have a wider gap.", "r²SCAN can choose the wrong magnetic order, or give one to a crystal that really has none."], "caution": "The crystal's structure or ground state is in some doubt; see the notes after the results.", "structure": {"cell": {"a": 5.532, "b": 5.592, "c": 9.299, "beta": 122.41}, "sites": [["Na", "4e", 0.2028, 0.0602, 0.7332], ["Li", "2a", 0, 0, 0], ["Cd", "2d", 0.5, 0, 0.5], ["F", "4e", 0.1246, 0.2187, 0.4415], ["F", "4e", 0.2274, 0.7019, 0.4284], ["F", "4e", 0.3783, 0.0584, 0.2481]], "relaxed_in": "r²SCAN", "starting_structure": "a calculated one from the Alexandria database"}, "values": {"filled_shells": {"Cd 4d": {"electrons_per_atom": 9.7, "centre_eV": -5.78, "lower_mark_eV": -6.3, "upper_mark_eV": -3.2}, "F 2p": {"electrons_per_atom": 5.7, "centre_eV": -1.73, "lower_mark_eV": -3.5, "upper_mark_eV": -0.7}}, "shares_within_0.3_eV_of_the_valence_band_top_percent": {"F 2p": 84, "Cd 4d": 15, "the rest": 1}, "shares_within_0.3_eV_of_the_conduction_band_bottom_percent": {"F 2p": 81, "Cd 4d": 18, "the rest": 1}, "shares_of_the_highest_filled_state_percent": {"F 2p": 85, "Cd 4d": 14, "the rest": 1}, "shares_of_the_lowest_empty_state_percent": {"F 2p": 80, "Cd 4d": 19, "the rest": 1}, "other_spins_edge_below_the_valence_band_top_eV": 0.26, "other_spins_edge_above_the_conduction_band_bottom_eV": 5.94, "top_and_bottom_have_opposite_spins": false}, "ground_state": {"method": "r²SCAN", "program": "our DFT code", "energy_above_hull_meV_per_atom": 50, "magnetic_order": "ferromagnetic", "kind_of_order_is_decided_in_this_method": false}, "notes_on_the_results": {"notes": ["The remaining notes are on the crystal's structure and ground state.", "The magnetic order is undecided, since the lowest states are too close to rank with confidence."]}, "run_times": {"this_property": ["Our DFT code, r²SCAN single point with density of states (20 atoms, 245 k-points, 700-point k-mesh for the density of states, spin-polarised): 2.3 min on 16 vCPUs (Intel Xeon)."]}}